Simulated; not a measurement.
{"formula": "Cd2InBi5", "space_group": "Cm", "property": "orbital make-up of the electronic states", "method": {"name": "r²SCAN+rVV10, with Löwdin's projections of the states", "program": "our DFT code", "known_error": "In our tests on 61 crystals, our DFT code and VASP agreed within 0.05 eV on a centre and 1 point on a share nine times in ten, but another choice of orbitals often changes a share by 10 to 60% of itself, and typically moves a centre by 0.1 eV, or by 0.3 for an early metal's d and 0.7 for a metal's p."}, "notes": ["Our DFT code projects the states on free atoms' orbitals, made orthogonal by Löwdin's method, and our own script averages over energy, so counts and shares are approximate.", "A shell's centre is the mean energy of the middle 80% of its filled states, over all its element's atoms, and its marks are the means around their 10% and 90% points. Its count includes its share of the bonds, so a formally empty shell has one too.", "In our tests against measurement (in arXiv:1505.05245 and arXiv:2007.11150), r²SCAN put the d states of Zn and Cd 1.6 to 3.2 eV too high.", "Energies are from the Fermi level, and states are counted down to −17 eV. A shell may have gaps between its marks, so its centre is a mean and needn't be a level. Weight in a distant band can pull a mark far out, and the centre too.", "Densities of states are of both spins, and are converged to about 5%, except beside narrow peaks and in dips. Those at the Fermi level are averaged over about 0.1 eV, so beside a steep edge they take in its tail.", "The rest of the states lies in shells that aren't named, such as most elements' outer s, or in no orbital, as between the atoms. Most metals' empty p shells aren't projected on, so their neighbours' counts and shares take in part of that weight.", "These states are calculated without spin–orbit coupling, which would split Bi 6p and In 5p."], "values": {"filled_shells": {"Cd 4d": {"electrons_per_atom": 10.0, "centre_eV": -9.24, "lower_mark_eV": -9.7, "upper_mark_eV": -9.0}, "In 5s": {"electrons_per_atom": 1.6, "centre_eV": -4.53, "lower_mark_eV": -7.5, "upper_mark_eV": -0.8}, "In 5p": {"electrons_per_atom": 1.8, "centre_eV": null, "lower_mark_eV": null, "upper_mark_eV": -0.7}, "Bi 6s": {"electrons_per_atom": 1.9, "centre_eV": -10.95, "lower_mark_eV": -12.6, "upper_mark_eV": -5.9}, "Bi 6p": {"electrons_per_atom": 3.3, "centre_eV": -2.78, "lower_mark_eV": -6.7, "upper_mark_eV": -0.6}}, "states_at_the_fermi_level_per_eV_per_atom": 0.4, "mean_states_per_eV_per_atom_in_ranges_from_the_fermi_level": {"−1.5 to 0 eV": 0.48, "−0.3 to 0 eV": 0.46, "0 to 0.3 eV": 0.37, "0 to 1.5 eV": 0.49}, "shares_at_the_fermi_level_percent": {"Bi 6p": 68, "In 5p": 7, "In 5s": 6, "Bi 6s": 4, "Cd 4d": 1, "the rest": 15}, "states_at_the_fermi_level_per_eV_per_atom_of_its_element": {"Cd 4d": 0.008, "In 5s": 0.18, "In 5p": 0.21, "Bi 6s": 0.028, "Bi 6p": 0.43}}, "structure": {"cell": {"a": 9.249, "b": 9.614, "c": 7.018, "beta": 130.67}, "sites": [["Cd", "2a", 0, 0, 0], ["Cd", "2a", 0.3493, 0, 0.5149], ["In", "2a", -0.0027, 0, 0.5293], ["Bi", "2a", 0.3997, 0, 0.1251], ["Bi", "4b", 0.1781, 0.3301, 0.9829], ["Bi", "4b", 0.219, 0.2859, 0.5695]], "relaxed_in": "r²SCAN+rVV10", "starting_structure": "a calculated one from the Alexandria database"}, "ground_state": {"method": "r²SCAN+rVV10", "program": "our DFT code", "energy_above_hull_meV_per_atom": 105, "magnetic_order": "none"}, "notes_on_the_results": {"notes": ["Part of In 5p lies far down, among the s bands, which pull its lower mark down to −11.8 eV, and can pull its centre too, which comes out at −4.02 eV, so neither is given as a value.", "Within 1.5 eV of the Fermi level the density of states, per eV and atom and averaged over about 0.1 eV, is highest (0.58) at +0.50 eV. Within 1.5 eV of the Fermi level it is lowest (0.35) at +0.15 eV."]}, "run_times": {"this_property": ["Our DFT code, r²SCAN+rVV10 single point with density of states (8 atoms, 7×7×7 k-mesh, 1,872-point k-mesh for the density of states): 96 s on 16 vCPUs (AMD EPYC)."]}}